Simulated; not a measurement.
{"formula": "K4PtAs2", "space_group": "R-3m", "property": "refractive index and optical absorption", "method": {"name": "r²SCAN+rVV10 by independent particles, moved to HSE06's gap, without excitons, local fields, phonons or spin–orbit coupling", "program": "dft", "known_error": "We have no test on magnets, and in our tests on 54 other crystals with direct gaps over 1.2 eV, it missed the refractive index measured below the gap by 3% on average."}, "notes": ["Spin–orbit coupling, which is left out, may change the gap and this spectrum.", "The onsets share the error of HSE06's gap. In our one test on a magnet of a 4d or 5d metal HSE06's gap was about 2 eV wider than the measured one, and in 44 magnetic insulators of 3d metals it missed by 0.7 eV on average.", "The remaining notes are on the crystal's structure and ground state.", "The ground state's two gaps alone don't show whether spin–orbit coupling has inverted the bands.", "Without a U, the gap in r²SCAN+rVV10 of a compound with moments on an open d shell can be several times too narrow.", "With spin–orbit coupling a gap in r²SCAN+rVV10 is usually too narrow, unless the bands are inverted, so it needn't be nearer the real one than the gap without.", "The magnetic orders were compared without spin–orbit coupling, which is strong on Pt, and can change which is lowest.", "r²SCAN+rVV10 can choose the wrong magnetic order, or give one to a crystal that really has none."], "caution": "Some of these results are doubtful; see the notes after them.", "structure": {"cell": {"a": 5.59, "c": 27.11}, "sites": [["K", "6c", 0, 0, 0.2101], ["K", "6c", 0, 0, 0.371], ["Pt", "3a", 0, 0, 0], ["As", "6c", 0, 0, 0.0863]], "relaxed_in": "r²SCAN+rVV10", "starting_structure": "a calculated one from the Alexandria database"}, "values": {"refractive_index_at_long_wavelengths": 2.64, "electronic_permittivity": 7.2, "refractive_index_at_589_nm": 1.53, "refractive_index_at_589_nm_by_polarisation": {"across c": 1.76, "along c": 1.08}, "birefringence_at_long_wavelengths": 1.138, "birefringence_at_589_nm": 0.874, "abbe_number": null, "onset_of_direct_absorption_at_1_per_μm_eV": 0.95, "onset_above_band_gap_eV": 0.15, "onset_of_direct_absorption_at_10_per_μm_eV": 1.29, "direct_absorption_at_589_nm_per_μm": null, "efficiency_of_an_ideal_solar_cell_0.5_μm_thick_by_direct_absorption_percent": 23.4}, "ground_state": {"method": "r²SCAN+rVV10", "program": "dft", "energy_above_hull_meV_per_atom": 24, "magnetic_order": "antiferromagnetic"}, "notes_on_the_results": {"notes": ["Every transition is moved up by 0.49 eV, which makes the least direct gap 0.95 eV, as in HSE06. The band gap in HSE06 is 0.79 eV, and without phonons nothing is absorbed between the two.", "The transition across r²SCAN+rVV10's least direct gap is weak: its Kane energy 2|p|²/m is 0.05 eV, as a mean over polarisations (0.08 across c and 0.00 along c). The first transition at that point whose mean Kane energy is 1 eV or more lies 2.35 eV higher.", "Some polarisation reaches 1 per μm at 0.95 eV, and at 1.05 eV all of them do, a spread of 0.11 eV. By axis, it is first reached at 0.95 eV across c and 1.02 eV along c.", "Up to 8 eV, the mean ε₂, smoothed by 0.1 eV, has 5 peaks, of which the lowest in energy and the most prominent are 4.5 at 1.3 eV, 20 at 2.0 eV, 3.5 at 3.0 eV and 6.1 at 5.2 eV.", "Light of 589 nm lies above the direct gap, so the index there is the real part of a complex one, which we haven't tested and which can change fast with the wavelength. The mean index doesn't rise from 656 nm to 486, where it is 3.75 and 1.56, so it has no Abbe number.", "The mean indices, the absorption, its onsets and the efficiency are from n and k averaged over the three principal polarisations, whose permittivities are the eigenvalues of the complex tensor. The electronic permittivity is the mean of those eigenvalues in the static limit, and so needn't be the mean index squared. At 589 nm the three polarisations have indices of 1.08, 1.55 and 1.95, and coefficients 4πk/λ of 151, 6.6 and 2.0 per μm. The calculated state has less symmetry than the space group, so the principal polarisations aren't those that the space group singles out, and this spectrum is that of one domain. A figure across c is from ε averaged over that plane. The onsets that are given for single polarisations are for linear ones, which needn't be these. Where the polarisations differ much, a real film or powder can be far from their mean, depending on its grains' size and orientation. For the first polarisation, ε₁ is negative, and a flat face would reflect 92% of the light, so the coefficient says how fast light dies away inside the crystal, and not how much of a beam is absorbed. No mean absorption is given at that wavelength, since at least one polarisation both absorbs and has a negative ε₁, with a reflectance of over 90%, so its coefficient is no fair measure of its absorption. Strong transitions at lower photon energies push at least one polarisation's ε₁ near or below zero there. Local fields and those transitions' lifetimes would move and weaken that resonance, so the values at this wavelength are only rough.", "Sunlight (AM1.5G) offers 55.0 mA/cm² above the band gap of 0.79 eV, of which a film 500 nm thick on a mirror, with no reflection at its front, absorbs 50.1 by direct transitions. With only the radiative loss of a perfect absorber with that gap, a film's efficiency would be 23.4%. That is as uncertain as the absorption near the edge.", "The shift exceeds the gap that it corrects, so the strength of the absorption near the edge is uncertain. Where that absorption is strong, the index is uncertain too, even at long wavelengths. In a magnet one shift for all transitions is crude, and those within an ion's own shell, which colour many such crystals, are missing. If p, d or f levels of Pt form a band edge, spin–orbit coupling mixes them, which can brighten a weak or forbidden transition, though not one that parity forbids, and can shrink the spread between polarisations.", "The order of its spins splits polarisations that the given structure makes alike, so the spread of the onsets is unsure, and the birefringence may owe something to that order.", "HSE06 can hold up moments and open a false gap in a compound of a 4d or 5d metal that is really a metal, as many ruthenates and molybdates are.", "The remaining notes are on the crystal's structure and ground state.", "A non-collinear magnetic order, of which none was calculated, is likely to be lower."]}, "run_times": {"this_property": ["HSE06 single point with band energies (14 atoms, 18 k-points, bands at 9 k-points, spin-polarised): 74 s on 16 vCPUs (Intel Xeon).", "HSE06 single point (14 atoms, 18 k-points, spin-polarised): 15 s on 16 vCPUs (AMD EPYC).", "r²SCAN+rVV10 single point with independent-particle optics (14 atoms, 80 k-points, 178 bands, k·p interpolation between the k-points, spin-polarised): 2.4 min on 16 vCPUs (Intel Xeon).", "r²SCAN+rVV10 single point with independent-particle optics (14 atoms, 80 k-points, 1 k-point for the optics, 30 empty bands, spin-polarised): 23 s on 16 vCPUs (AMD EPYC).", "Together these used 68 vCPU-minutes."]}}